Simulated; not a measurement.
{"formula": "Sc5Ga3", "space_group": "P6_3/mcm", "property": "the formation energy and the cohesive energy", "method": {"name": "the RPA on formation and cohesion, starting from the crystal as relaxed in r²SCAN", "program": "VASP 6.6.1", "as_run": ["VASP calculated the energy by the RPA, with exact exchange, on r²SCAN's orbitals, for the structure that r²SCAN relaxed, and moved no atom."], "by_quantity": ["formation energy, cohesive energy: RPA"], "in_general": "Exact exchange plus correlation in the random-phase approximation (RPA), on r²SCAN's orbitals, for the relaxed crystal, its elements and most free atoms, without vibrations. It takes metals and magnets. In our tests it missed 41 measured formation enthalpies by 0.05 eV per atom on average, and r²SCAN by 0.07. Twelve light insulators' cohesive energies were 0.1 to 0.4 eV per atom below the measurements in Goldzak et al. (2022). VASP gives the exchange and correlation energies. In a second check, our DFT code repeats them for the crystal and most elements, but no free atom. Our own scripts combine and extrapolate runs with several cutoffs, k-meshes, boxes and frozen cores.", "caveats": ["The error is judged from the changes with the k-mesh and from tests against a second program. The cohesive energy's error also has an allowance for the free atoms, which is largest, and partly a guess, for an open d shell. Both errors leave out the RPA's own error.", "The RPA's orbitals, r²SCAN's and not PBEsol's, were chosen here partly because they matched measured energies and volumes slightly better, in tests that may have included this crystal."]}, "notes": ["VASP calculated the energy by the RPA, with exact exchange, on r²SCAN's orbitals, for the structure that r²SCAN relaxed, and moved no atom.", "The exact exchange has a correction for the frozen outer core of Ga, from separate runs with and without those shells in the valence.", "The error is judged from the changes with the k-mesh and from tests against a second program. The cohesive energy's error also has an allowance for the free atoms, which is largest, and partly a guess, for an open d shell. Both errors leave out the RPA's own error. Between two forms of one formula the elements cancel, which usually leaves an error of 0.01 to 0.025 eV per atom. The calculations went as far as 24 k-points for Sc₅Ga₃, with reduced cutoffs on the finest mesh."], "values": {"formation_energy_by_the_RPA_in_eV_per_atom": -0.56, "cohesive_energy_by_the_RPA_in_eV_per_atom": 4.04}, "structure": {"cell": {"a": 8.079, "c": 5.944}, "sites": [["Sc", "4d", "1/3", "2/3", 0], ["Sc", "6g", 0.2449, 0, 0.25], ["Ga", "6g", 0.6028, 0, 0.25]], "relaxed_in": "r²SCAN", "starting_structure": "a calculated one from the Materials Project"}, "notes_on_the_results": {"notes": ["Formation energy by the RPA: −0.56 ± 0.04 eV per atom, from hcp Sc (space group P6_3/mmc) and α-Ga (space group Cmce), whose energies were found beforehand. Solid Sc and Ga are as r²SCAN+rVV10 relaxed them.", "r²SCAN itself gives a formation energy of −0.587 eV per atom. From the RPA's forms of the elements, without the false moments that it gives metallic Sc, it would give about −0.61.", "Cohesive energy by the RPA: 4.04 ± 0.17 eV per atom, from free atoms, without zero-point motion. For comparison, it gives 3.9 ± 0.3 for hcp Sc and 2.72 for α-Ga, in eV per atom.", "r²SCAN itself gives a cohesive energy of 4.17 eV per atom. On the same structure as the RPA, exact exchange alone gives 1.2 eV per atom."], "on_the_method": {"uncertainty_of_the_calculation": {"formation energy": "0.04 eV per atom", "cohesive energy": "0.17 eV per atom"}}}, "run_times": {"this_calculation": ["Choice of k-meshes, 2 runs: 2 s each on 4 vCPUs (AMD EPYC).", "VASP, r²SCAN ground state (16 atoms, 12×12×12 k-mesh): 36 min on 16 vCPUs (AMD EPYC).", "VASP, RPA@r²SCAN total energy with its ground state (16 atoms, 6 k-points, 540 eV cutoff, all bands, 360 eV response cutoff): 15 h on 32 vCPUs (AMD EPYC).", "VASP, EXX@r²SCAN energy with its ground state, 2 runs (16 atoms, 12 k-points): 5.0 to 6.4 min each on 16 vCPUs.", "VASP, RPA@r²SCAN total energy at reduced cutoffs with its ground state, 3 runs (16 atoms, 400 eV cutoff, bands to 184 eV, 125 eV response cutoff): from 25 min (6 k-points) to 81 min (24 k-points) on 32 vCPUs, summing to 2.2 h.", "Together these used 570 vCPU-hours."]}}